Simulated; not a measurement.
{"formula": "AgMgSn2Se4", "space_group": "P2/m", "property": "electric field gradients and quadrupole couplings", "method": {"name": "r²SCAN", "program": "dft", "known_error": "In our tests on 74 crystals, 83 quadrupole couplings of various elements lay typically 10% from the measured ones, and within 25% four times in five, though small ones can be far off."}, "notes": ["The gradients are for atoms at rest. Vzz is the tensor's principal value of largest size. A coupling is the size of eQVzz/h, for the isotope's tabulated quadrupole moment Q (Stone, IAEA, INDC(NDS)-0833, 2021). A site's number counts its element's sites in the structure's order.", "Spin–orbit coupling is left out, which can move the gradients at and beside Sn. In our tests it moved some heavy elements' by next to nothing, and Bi's in Bi₂Se₃ by over half."], "structure": {"cell": {"a": 6.964, "b": 4.047, "c": 7.099, "beta": 109.31}, "sites": [["Ag", "1a", 0, 0, 0], ["Mg", "1f", 0, 0.5, 0.5], ["Sn", "1e", 0.5, 0.5, 0], ["Sn", "1g", 0.5, 0, 0.5], ["Se", "2m", 0.2308, 0, 0.7326], ["Se", "2n", 0.2365, 0.5, 0.2567]], "relaxed_in": "r²SCAN", "starting_structure": "a calculated one from the Alexandria database"}, "values": {"sites": {"Ag": {"Vzz_1e21_V_per_m2": 0.83, "asymmetry": 0.61}, "Mg": {"Vzz_1e21_V_per_m2": 0.18, "asymmetry": 0.34, "Vzz_axis": "at 79° to its shortest bond (to Se)", "isotope": "25Mg", "quadrupole_coupling_size_MHz": 0.853, "highest_NQR_line_MHz": 0.25}, "Sn1": {"Vzz_1e21_V_per_m2": 0.84, "asymmetry": 0.19}, "Sn2": {"Vzz_1e21_V_per_m2": 0.44, "asymmetry": 0.21}, "Se1": {"Vzz_1e21_V_per_m2": 7.71, "asymmetry": 0.52}, "Se2": {"Vzz_1e21_V_per_m2": -7.82, "asymmetry": 0.24}}}, "ground_state": {"method": "r²SCAN", "program": "dft", "energy_above_hull_meV_per_atom": 48, "magnetic_order": "none"}, "notes_on_the_results": {"notes": ["At Ag, Sn1, Sn2, Se1 and Se2, a coarser mesh of k-points may change the gradient by up to a quarter, or by 0.04 × 10²¹ V/m² where it is small."]}, "run_times": {"this_property": ["r²SCAN single point with electric field gradients, 2 runs (8 atoms): 16 s (1,008 k-points) and 28 s (2,000 k-points) on 16 vCPUs (AMD EPYC)."]}}